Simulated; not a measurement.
{"property": "formation energy and charge levels of a defect in a 2D semiconductor or insulator", "host": "monolayer GeS (puckered)", "formula": "GeS", "defect": "a vacancy on a site of S", "symbol": "v_S", "series": ["Atoms on a site of S, in monolayer GeS, with what is put in changing", "Monolayers with a vacancy on the site of an anion, with the host changing"], "method": "Plane-wave PAW DFT in our DFT code, on a free-standing monolayer that repeats only in its plane, with no symmetry and no vibrations. r²SCAN+rVV10 made 89 rough relaxations in a cell of 48 sites at one k-point, from different sites, remade bonds, random moves and net spins, and from the lowest neutral shapes among 120 relaxations in the learned potential PET-MAD and in another. r²SCAN+rVV10 relaxed the lowest few at each charge in the main cell of 100 sites at Γ, and HSE06, which has no dispersion here, relaxed the lowest few of those, and each charge's shape at the next. r²SCAN+rVV10 also tried HSE06's lowest. rev-vdW-DF2 relaxed only r²SCAN+rVV10's lowest, or failing that HSE06's. Each of these three functionals has its own lattice, which is held. Forces were brought under 0.025 eV/Å. The charges from −2 to +2 were tried. The screened hybrid is a single point on HSE06's structure. It is r²SCAN with a share of exact exchange that follows the sheet's calculated screening, from 12% at short range to 100% at long range. Spin–orbit coupling is only in the values that name it, which are single points with any moment along the normal. Each listed charge's lowest state in the main cell was tested by our DFT code's search for lower electronic states. A charged cell is corrected to a lone defect by our own form of the dielectric-slab correction (after Komsa and others, Phys. Rev. X 4, 031044), with r²SCAN+rVV10's static polarisabilities and the far atoms' potentials. The large cell has 196 sites.", "lab_check_and_known_error": "This kind missed its lab check for levels, sites and ionisation energies, and passed it for the type of doping. The levels were measured by tunnelling in Mo and W dichalcogenides on substrates, while these sheets are free, and are themselves uncertain by 0.1 to 0.35 eV. With spin–orbit shifts added, HSE06's one-electron levels missed 21 measured depths by 0.30 eV on average (14% of the gap, against a mark of 10%), mostly by being shallower, and ordered 87% of clearly different pairs rightly. Its charge transition levels missed 12 by 0.29 eV (15%), the screened hybrid's by 0.27 (14%), and both ordered only 55% rightly. HSE06 had the measured type of doping in 24 of 26 cases, and the site, shape or spin in 10 of 14, some of them measured on thicker crystals, and two hosts' ionisation energies missed by 3% on average. Before doubtful measurements were set aside those were 25 of 29, 10 of 15 and, for three hosts, 6%. No formation energy was checked against a measurement. In r²SCAN+rVV10, and mostly in Mo and W dichalcogenides, a cell about twice as large moved formation energies and levels by 0.02 eV on average (under 1% of the mean energy or gap), though a shallow carrier's can move by 0.2. In that functional VASP repeated 49 formation energies to 0.02 eV on average (0.7% of their mean size), and 99 levels to under 0.01 eV (0.3% of the gap). In 59 cases from across this kind, a search with three times the starts found an HSE06 state that was over 0.1 eV lower (4% of a typical gap) at 10 of 195 charges, by up to 0.85 eV, though at none in a Mo or W dichalcogenide.", "definitions": "A defect counts as named while its guests stay near their sites and no other atom leaves its own by most of a bond. Other defects of the same atoms, such as swaps, weren't searched in full. Charge transition levels are thermodynamic, between the lowest shapes and spins found at each charge, and include the weakly screened energy of charging a sheet in vacuum. Of the band gaps, only the screened hybrid's and G₀W₀'s have that energy too, so a level just beyond another method's edge (a negative depth) can be inside a free sheet's gap. The screened hybrid's depths can be a few tenths of an eV too large, as its gap is mostly wider than G₀W₀'s and lacks spin–orbit coupling. A substrate or a dielectric would narrow the gap, and make donors and acceptors shallower. A carrier spreads over the cell if its mean weight on the outer half of the atoms is over 60% of that on all. A charge that is only such a carrier isn't counted, and a method that doesn't hold a charge has no value for its levels. A defect that is positive at mid-gap acts as a donor, and one that is negative as an acceptor, while a neutral one may still be a deep trap. There two charges are given where a level lies within 0.1 eV, and a neutral defect's spread carrier counts as given up. The screening length is 2π times the in-plane polarisability. One-electron levels are Kohn–Sham eigenvalues above that method's valence band, aligned by the far atoms with no charge correction. They're among the ten bands on either side of the last filled one, less those that spread over the cell. Without spin or spin–orbit coupling each holds two electrons. HSE06's solid reservoirs have r²SCAN+rVV10's cells, which are scaled to its own minimum unless they hold layers, chains or molecules. In a limit that is rich in one of the host's elements, the monolayer sets the other's, and no further compound is considered. A method in which the monolayer is unstable against its elements has no such limits. Heights count from the bent sheet, and nearest atoms are in Å from the defect's middle, with z along the normal. Moments are Hirshfeld's. A small v is a vacancy.", "notes": ["v_S(+2) fits the model of its charge poorly, so its correction is less sure.", "v_S(+2) ended with another shape in rev-vdW-DF2 than it started with.", "v_S(+1) is counted, in r²SCAN+rVV10 and the runs that start from it, with another shape. There: One Ge lies 0.74 Å inwards and 1.31 Å sideways from a site of S, with 2 S at 2.31 and 2.36 Å and 1 Ge at 2.66 Å. From it, that site's other neighbours are 1 Ge at 2.89 Å. A site of Ge is empty, and around it S–S is 3.54 Å, against 3.53 Å in the perfect sheet. Those two sites are 2.41 Å apart. The sheet bends by 0.3 Å across the cell.", "v_S(+1) ended with another shape in rev-vdW-DF2 than it started with.", "v_S(-2) bends or strains the whole cell, so its energy depends on the cell's size.", "v_S(-2) fits the model of its charge poorly, so its correction is less sure.", "In the screened hybrid the charge +2 isn't listed as stable, since it's the lowest only at Fermi levels where the perfect sheet itself traps carriers, or within 0.05 eV of those.", "In the screened hybrid the charge -2 is stable over less than 0.15 eV, which is within the method's error."], "host_values": {"lattice_constants_Å": {"HSE06": [3.543, 4.653], "r²SCAN+rVV10": [3.533, 4.606], "rev-vdW-DF2": [3.67, 4.376]}, "bonds_in_HSE06_Å": {"Ge–S": [2.4, 2.41]}, "band_gap_eV": {"HSE06": 2.46, "screened hybrid": 3.46, "r²SCAN+rVV10": 1.98, "rev-vdW-DF2": 1.65, "r²SCAN+rVV10 with spin–orbit coupling": 1.96, "G₀W₀ from r²SCAN, on HSE06's structure": 3.44}, "valence_band_from_the_vacuum_eV": {"HSE06": -5.59, "screened hybrid": -6.14, "r²SCAN+rVV10": -5.34, "rev-vdW-DF2": -5.16, "r²SCAN+rVV10 with spin–orbit coupling": -5.34}, "static_screening_length_in_r²SCAN+rVV10_Å": 34.8, "carriers_trapped_by_the_perfect_sheet": {"about": "In the same cells and methods, the sheet with no defect was searched for a pair of holes or of electrons that traps itself, from joined atoms and broken bonds, and in HSE06 for a single carrier, from a few distortions. A positive depth means that they are lower trapped than in the band, and a negative one that the state is metastable. No barrier to trapping was calculated, and none of this was checked against a measurement.", "states": [{"carriers": "an electron", "structure_in_HSE06": "No bond is made or broken. The sheet bends by 0.1 Å across the cell. The largest moment is 0.28 μB, on Ge.", "transition": "(0/-1)", "below_the_conduction_band_eV": {"HSE06": -0.33, "screened hybrid": 0.19}}, {"carriers": "two electrons", "structure_in_HSE06": "One S lies 0.87 Å outwards and 0.64 Å sideways from a site of S, with 2 Ge at 2.31 Å. From it, that site's other neighbours are 1 Ge at 3.06 Å. Of the host's atoms, these have drawn apart: Ge–S from 2.41 to 3.12 Å and Ge–S from 2.41 to 3.13 Å. The sheet bends by 0.4 Å across the cell.", "transition": "(0/-2)", "below_the_conduction_band_eV": {"HSE06": -0.29, "screened hybrid": 0.2, "r²SCAN+rVV10": -0.5}}, {"carriers": "a hole", "structure_in_HSE06": "No bond is made or broken. The sheet bends by 0.2 Å across the cell. The largest moment is 0.40 μB, on Ge.", "transition": "(+1/0)", "above_the_valence_band_eV": {"HSE06": -0.45, "screened hybrid": 0.01}}, {"carriers": "two holes", "structure_in_HSE06": "One S lies 0.40 Å outwards and 1.13 Å sideways from a site of S, with 3 Ge at 2.27, 2.50 and 2.58 Å. From it, that site's other neighbours are 1 Ge at 4.03 Å. The sheet bends by 0.5 Å across the cell.", "transition": "(+2/0)", "above_the_valence_band_eV": {"HSE06": -0.61, "screened hybrid": -0.24, "r²SCAN+rVV10": -0.97}}]}, "formation_energy_eV_per_formula_unit": {"HSE06": -0.44, "r²SCAN+rVV10": -0.32, "rev-vdW-DF2": -0.46}}, "formation_energy_when_neutral_eV": {"from α-S": {"HSE06": 1.98, "r²SCAN+rVV10": 2.04, "rev-vdW-DF2": 2.02, "r²SCAN+rVV10 in the large cell": 2.02}, "Ge-rich": {"HSE06": 1.53, "r²SCAN+rVV10": 1.72, "rev-vdW-DF2": 1.56}, "S-rich": {"HSE06": 1.98, "r²SCAN+rVV10": 2.04, "rev-vdW-DF2": 2.02}}, "charge_with_the_Fermi_level_at_mid_gap": {"HSE06": "0", "screened hybrid": "0", "r²SCAN+rVV10": "0", "rev-vdW-DF2": "0"}, "charges_stable_within_the_gap": {"HSE06": [1, 0, -1], "screened hybrid": [1, 0, -1, -2]}, "charge_transition_levels": [{"transition": "(+2/+1)", "from_the_vacuum_eV": {"HSE06": -5.95, "screened hybrid": -6.13, "r²SCAN+rVV10": -6.08, "rev-vdW-DF2": -5.61, "r²SCAN+rVV10 with spin–orbit coupling": -6.09, "r²SCAN+rVV10 in the large cell": -6.12}, "above_the_valence_band_eV": {"HSE06": -0.36, "screened hybrid": 0.01, "r²SCAN+rVV10": -0.75, "rev-vdW-DF2": -0.45, "r²SCAN+rVV10 with spin–orbit coupling": -0.75, "r²SCAN+rVV10 in the large cell": -0.79}, "below_the_conduction_band_eV": {"HSE06": 2.82, "screened hybrid": 3.45, "r²SCAN+rVV10": 2.73, "rev-vdW-DF2": 2.11, "r²SCAN+rVV10 with spin–orbit coupling": 2.71, "r²SCAN+rVV10 in the large cell": 2.77}, "notes_on_the_results": {"caution": ["In HSE06 and the screened hybrid the perfect sheet's own level for trapped holes is deeper than this one or within 0.2 eV of it, so in this step the defect holds them little better, if at all. At the charge +1, r²SCAN+rVV10 has another shape or spin than HSE06, and rev-vdW-DF2 starts from that."]}}, {"transition": "(+1/0)", "caution": "Some of these results are doubtful; see the notes after them.", "from_the_vacuum_eV": {"HSE06": -5.26, "screened hybrid": -5.33, "r²SCAN+rVV10": -5.29, "rev-vdW-DF2": -5.04, "r²SCAN+rVV10 with spin–orbit coupling": -5.3, "r²SCAN+rVV10 in the large cell": -5.32}, "above_the_valence_band_eV": {"HSE06": 0.33, "screened hybrid": 0.81, "r²SCAN+rVV10": 0.04, "rev-vdW-DF2": 0.11, "r²SCAN+rVV10 with spin–orbit coupling": 0.04, "r²SCAN+rVV10 in the large cell": 0.02}, "below_the_conduction_band_eV": {"HSE06": 2.13, "screened hybrid": 2.65, "r²SCAN+rVV10": 1.94, "rev-vdW-DF2": 1.54, "r²SCAN+rVV10 with spin–orbit coupling": 1.92, "r²SCAN+rVV10 in the large cell": 1.96}, "notes_on_the_results": {"caution": ["At the charge +1, r²SCAN+rVV10 has another shape or spin than HSE06, and rev-vdW-DF2 starts from that."]}}, {"transition": "(0/-1)", "from_the_vacuum_eV": {"HSE06": -3.51, "screened hybrid": -3.69, "r²SCAN+rVV10": -3.59, "rev-vdW-DF2": -3.54, "r²SCAN+rVV10 with spin–orbit coupling": -3.59, "r²SCAN+rVV10 in the large cell": -3.56}, "above_the_valence_band_eV": {"HSE06": 2.08, "screened hybrid": 2.45, "r²SCAN+rVV10": 1.75, "rev-vdW-DF2": 1.61, "r²SCAN+rVV10 with spin–orbit coupling": 1.75, "r²SCAN+rVV10 in the large cell": 1.78}, "below_the_conduction_band_eV": {"HSE06": 0.38, "screened hybrid": 1.01, "r²SCAN+rVV10": 0.23, "rev-vdW-DF2": 0.04, "r²SCAN+rVV10 with spin–orbit coupling": 0.21, "r²SCAN+rVV10 in the large cell": 0.2}}, {"transition": "(-1/-2)", "from_the_vacuum_eV": {"HSE06": -2.98, "screened hybrid": -3.0, "r²SCAN+rVV10": -2.93, "rev-vdW-DF2": -2.93, "r²SCAN+rVV10 with spin–orbit coupling": -2.93, "r²SCAN+rVV10 in the large cell": -2.93}, "above_the_valence_band_eV": {"HSE06": 2.61, "screened hybrid": 3.15, "r²SCAN+rVV10": 2.41, "rev-vdW-DF2": 2.22, "r²SCAN+rVV10 with spin–orbit coupling": 2.4, "r²SCAN+rVV10 in the large cell": 2.4}, "below_the_conduction_band_eV": {"HSE06": -0.15, "screened hybrid": 0.31, "r²SCAN+rVV10": -0.42, "rev-vdW-DF2": -0.57, "r²SCAN+rVV10 with spin–orbit coupling": -0.45, "r²SCAN+rVV10 in the large cell": -0.42}, "notes_on_the_results": {"caution": ["In HSE06 and the screened hybrid the perfect sheet's own level for trapped electrons is deeper than this one or within 0.2 eV of it, so in this step the defect holds them little better, if at all."]}}], "agreement_of_the_methods": "HSE06, r²SCAN+rVV10 and rev-vdW-DF2 agree on the sign of the formation energy from the elements, and span 0.06 eV, or 3% of the largest. HSE06, screened hybrid, r²SCAN+rVV10 and rev-vdW-DF2 agree on its charge at mid-gap. From the vacuum, the 4 functionals' (+2/+1) levels span 0.52 eV, or 21% of HSE06's gap. From the vacuum, the 4 functionals' (+1/0) levels span 0.29 eV, or 12% of HSE06's gap. From the vacuum, the 4 functionals' (0/-1) levels span 0.18 eV, or 7% of HSE06's gap. From the vacuum, the 4 functionals' (-1/-2) levels span 0.07 eV, or 3% of HSE06's gap.", "states": [{"charge": 2, "method": "HSE06", "net_spin_μB": 0, "structure": "One Ge lies 1.32 Å inwards and 0.50 Å sideways from a site of Ge, with 2 S at 2.29 and 2.35 Å and 2 Ge at 2.54 and 2.70 Å. A site of S is empty, and around it Ge–Ge is 3.66 Å, against 3.54 Å in the perfect sheet. Those two sites are 2.41 Å apart. The sheet bends by 0.4 Å across the cell.", "Bader_charges_e": ["Ge +0.74"], "one_electron_levels_in_the_gap_eV": {"HSE06": ["1.69: empty, 65% on Ge, 35% on S", "1.99: empty, 70% on Ge, 30% on S", "2.44 (×2): empty, 65% on Ge, 35% on S"], "r²SCAN+rVV10 with spin–orbit coupling": ["1.06 (×2): empty", "1.44 (×2): empty", "1.84 (×2): empty"]}, "charge_correction_eV": 2.55, "nearest_atoms": ["Ge -0.30 -0.38 -0.18", "Ge -1.36 1.93 0.73", "S 1.71 -1.38 -0.60", "S -1.58 -1.73 -1.61", "Ge -1.46 -2.48 0.66", "Ge 2.13 2.87 1.29", "S -3.30 0.56 0.63", "Ge 3.59 0.22 -1.02", "S -1.58 2.88 -1.40", "S 1.87 2.89 -1.06", "Ge 1.86 -2.59 1.55", "Ge -3.50 -0.13 -1.70", "S 3.69 1.03 1.24"], "next_states_found": [{"higher_by_eV": {"HSE06": 0.12}, "net_spin_μB": 0, "structure": "A site of S is empty, and around it Ge–Ge is 3.96 and 4.76 (×2) Å, against 3.54 and 3.91 Å in the perfect sheet. The sheet bends by 0.2 Å across the cell."}]}, {"charge": 1, "method": "HSE06", "net_spin_μB": 1, "structure": "One Ge lies 0.89 Å inwards and 0.90 Å sideways from a site of Ge, with 2 S at 2.33 and 2.36 Å and 1 Ge at 2.72 Å. A site of S is empty, and around it Ge–Ge is 4.45 Å, against 3.91 Å in the perfect sheet. Those two sites are 2.41 Å apart. The sheet bends by 0.3 Å across the cell.", "largest_moments_μB": ["Ge 0.36", "Ge 0.33"], "Bader_charges_e": ["Ge +0.64"], "one_electron_levels_in_the_gap_eV": {"HSE06": ["0.11: up, filled, 69% on Ge, 31% on S", "1.99: up, empty, 70% on Ge, 30% on S", "1.25: down, empty, 79% on Ge, 21% on S", "2.09: down, empty, 70% on Ge, 30% on S"], "r²SCAN+rVV10 with spin–orbit coupling": ["0.53: empty", "1.52: empty", "1.70: empty"]}, "charge_correction_eV": 0.65, "nearest_atoms": ["Ge -0.15 0.13 0.15", "S -2.27 -0.80 0.59", "S -0.74 1.61 -1.56", "Ge 0.77 -1.72 -1.62", "Ge 2.78 1.22 1.04", "S 2.62 -2.93 -0.89", "Ge -4.12 0.83 1.00", "Ge 2.64 -3.89 1.37", "S 2.71 1.51 -1.28", "S 4.43 -0.52 0.98", "Ge -0.81 -3.89 1.09", "S -2.54 3.75 0.78", "S 0.93 3.77 0.72", "Ge -2.59 -1.73 -1.63"], "next_states_found": [{"higher_by_eV": {"HSE06": 0.0}, "net_spin_μB": 1, "structure": "One Ge lies 1.01 Å inwards and 1.01 Å sideways from a site of Ge, with 2 S at 2.31 and 2.35 Å and 1 Ge at 2.69 Å. A site of S is empty, and around it Ge–Ge is 4.38 Å, against 3.91 Å in the perfect sheet. Those two sites are 2.41 Å apart. The sheet bends by 0.3 Å across the cell."}, {"higher_by_eV": {"HSE06": 0.25}, "net_spin_μB": 1, "structure": "One Ge lies 1.47 Å inwards and 0.39 Å sideways from a site of Ge, with 2 S at 2.33 Å and 1 Ge at 2.72 Å. A site of S is empty, and around it Ge–Ge is 3.50 Å, against 3.54 Å in the perfect sheet. Those two sites are 2.41 Å apart. The sheet bends by 0.3 Å across the cell."}]}, {"charge": 0, "method": "HSE06", "net_spin_μB": 0, "structure": "One Ge lies 0.87 Å inwards and 1.08 Å sideways from a site of S, with 2 S at 2.36 and 2.42 Å and 2 Ge at 2.63 and 2.76 Å. A site of Ge is empty, and around it S–S is 3.54 Å, against 3.54 Å in the perfect sheet. Those two sites are 2.41 Å apart. The sheet bends by 0.4 Å across the cell.", "Bader_charges_e": ["Ge +0.46"], "one_electron_levels_in_the_gap_eV": {"HSE06": ["0.41: filled, 74% on Ge, 26% on S", "2.40: empty, 66% on Ge, 34% on S"], "r²SCAN+rVV10 with spin–orbit coupling": ["0.31 (×2): filled", "1.89 (×2): empty"]}, "nearest_atoms": ["Ge -0.03 -0.09 -0.22", "S 2.16 -0.75 0.56", "Ge -2.21 1.06 1.03", "S 0.74 1.64 -1.63", "Ge -0.66 -1.80 -2.10", "Ge 4.09 0.83 1.00", "S -4.14 -0.63 0.83", "S -2.61 1.67 -1.24", "Ge 2.64 -1.63 -1.64", "Ge -2.50 -3.75 1.15", "S 2.60 3.77 0.78", "Ge 0.88 -3.77 0.87", "S -2.50 -3.02 -1.13", "S -0.87 3.85 0.69", "S 0.99 -3.40 -1.50"]}, {"charge": -1, "method": "HSE06", "net_spin_μB": 1, "structure": "One Ge lies 0.55 Å inwards and 0.60 Å sideways from a site of S, with 1 S at 2.41 Å and 2 Ge at 2.56 and 2.60 Å. A site of Ge is empty, and around it S–S is 3.85 Å, against 3.54 Å in the perfect sheet. Those two sites are 2.40 Å apart. The sheet bends by 0.3 Å across the cell.", "largest_moments_μB": ["Ge 0.48", "Ge 0.17", "Ge 0.06"], "Bader_charges_e": ["Ge +0.22"], "one_electron_levels_in_the_gap_eV": {"HSE06": ["0.44: up, filled, 73% on Ge, 27% on S", "0.94: up, filled, 75% on Ge, 25% on S", "0.63: down, filled, 76% on Ge, 24% on S", "2.18: down, empty, 78% on Ge, 22% on S"], "r²SCAN+rVV10 with spin–orbit coupling": ["0.41: filled", "0.55: filled", "0.87: filled", "1.73: empty"]}, "charge_correction_eV": 0.66, "nearest_atoms": ["Ge 0.69 -0.57 0.23", "S -0.39 1.14 -1.07", "Ge 2.79 0.74 1.03", "Ge 0.94 -1.98 -1.89", "S -2.50 -1.42 0.88", "S -2.36 3.47 1.05", "Ge -0.67 -3.94 0.91", "S 4.48 -1.02 0.72", "S 2.98 1.49 -1.24", "Ge 2.75 -4.05 1.05", "Ge -4.13 0.19 1.27", "S 1.17 3.59 0.88", "Ge -2.28 2.65 -1.21", "S 2.76 -3.43 -1.25", "S -0.80 -3.56 -1.42"], "next_states_found": [{"higher_by_eV": {"HSE06": 0.21}, "net_spin_μB": 1, "structure": "One Ge lies 0.41 Å inwards and 0.85 Å sideways from a site of S, with 2 S at 2.51 and 2.62 Å and 3 Ge at 2.67 and 2.76 (×2) Å. A site of Ge is empty, and around it S–S is 3.33 Å, against 3.54 Å in the perfect sheet. Those two sites are 2.41 Å apart. The sheet bends by 0.2 Å across the cell."}, {"higher_by_eV": {"HSE06": 0.23}, "net_spin_μB": 1, "structure": "One Ge lies 0.66 Å inwards and 1.12 Å sideways from a site of S, with 2 S at 2.36 and 2.38 Å and 2 Ge at 2.58 and 2.63 Å. From it, that site's other neighbours are 1 Ge at 3.65 Å. A site of Ge is empty, and around it S–S is 3.40 Å, against 3.54 Å in the perfect sheet. Around a taken site of S, Ge–Ge has closed from 3.54 to 2.99 Å. Those two sites are 2.41 Å apart. Of the host's atoms, these have drawn apart: Ge–S from 2.41 to 2.94 Å. The sheet bends by 0.3 Å across the cell."}]}, {"charge": -2, "method": "HSE06", "net_spin_μB": 0, "structure": "One Ge lies 0.69 Å inwards and 1.09 Å sideways from a site of S, with 2 S at 2.35 and 2.42 Å and 2 Ge at 2.49 and 2.58 Å. From it, that site's other neighbours are 1 Ge at 3.72 Å. One Ge lies 0.22 Å inwards and 1.14 Å sideways from a site of Ge, with 1 S at 2.42 Å and 2 Ge at 2.49 and 2.63 Å. From it, that site's other neighbours are 1 S at 3.57 Å. A site of Ge is empty, and around it S–S is 3.40 Å, against 3.54 Å in the perfect sheet. Of the host's atoms, these have drawn apart: Ge–S from 2.41 to 3.04 Å. The sheet bends by 0.5 Å across the cell.", "Bader_charges_e": ["Ge +0.36", "Ge +0.31"], "one_electron_levels_in_the_gap_eV": {"HSE06": ["0.53: filled, 68% on Ge, 32% on S", "0.98: filled, 75% on Ge, 25% on S"], "r²SCAN+rVV10 with spin–orbit coupling": ["0.50 (×2): filled", "0.93 (×2): filled"]}, "charge_correction_eV": 2.58, "nearest_atoms": ["Ge 0.38 -1.29 0.64", "Ge -0.17 1.03 1.36", "S -0.96 2.01 -0.70", "S 2.06 -2.38 -0.73", "S -1.32 -2.53 -0.40", "Ge 2.01 -3.06 1.59", "Ge 2.35 1.79 1.38", "S -3.32 -0.62 1.73", "Ge -1.34 -3.46 1.78", "S 3.88 -0.15 1.19", "Ge 3.92 -0.93 -1.05", "Ge -2.91 3.41 -0.93", "S -2.92 4.43 1.25", "Ge -3.12 -0.90 -0.55", "S 0.63 4.55 1.04", "S 2.41 2.33 -0.94", "S 0.50 -4.93 1.32", "Ge -4.90 1.05 1.87"], "next_states_found": [{"higher_by_eV": {"HSE06": 0.2}, "net_spin_μB": 0, "structure": "One Ge lies 0.08 Å outwards and 0.57 Å sideways from a site of S, with 1 S at 2.54 Å and 2 Ge at 2.60 Å. A site of Ge is empty, and around it S–S is 3.79 Å, against 3.54 Å in the perfect sheet. Those two sites are 2.41 Å apart. The sheet bends by 0.3 Å across the cell."}]}], "lowest_neutral_shapes_of_the_search": [{"method": "r²SCAN+rVV10, roughly, in the small cell", "above_the_lowest_eV": 0.0, "net_spin_μB": 0, "structure": "One Ge lies 0.77 Å inwards and 1.08 Å sideways from a site of S, with 2 S at 2.36 and 2.44 Å and 2 Ge at 2.61 and 2.77 Å. A site of Ge is empty, and around it S–S is 3.51 Å, against 3.53 Å in the perfect sheet. Those two sites are 2.40 Å apart. The sheet bends by 0.2 Å across the cell."}, {"method": "r²SCAN+rVV10, roughly, in the small cell", "above_the_lowest_eV": 0.24, "net_spin_μB": 0, "structure": "A site of S is empty, and around it Ge–Ge is 2.98 and 3.26 (×2) Å, against 3.53 and 3.90 Å in the perfect sheet."}, {"method": "r²SCAN+rVV10, roughly, in the small cell", "above_the_lowest_eV": 0.49, "net_spin_μB": 0, "structure": "One Ge lies 0.63 Å inwards and 1.08 Å sideways from a site of S, with 2 S at 2.37 and 2.39 Å and 3 Ge at 2.65, 2.76 and 2.82 Å. From it, that site's other neighbours are 1 Ge at 4.02 Å. A site of Ge is empty, and around it S–S is 3.43 Å, against 3.53 Å in the perfect sheet. Those two sites are 2.40 Å apart. The sheet bends by 0.2 Å across the cell."}, {"method": "r²SCAN+rVV10, roughly, in the small cell", "above_the_lowest_eV": 0.98, "net_spin_μB": 2, "structure": "One Ge lies 1.41 Å inwards and 0.44 Å sideways from a site of Ge, with 2 S at 2.33 Å and 2 Ge at 2.61 and 2.84 Å. A site of S is empty, and around it Ge–Ge is 2.96 Å, against 3.53 Å in the perfect sheet. Those two sites are 2.40 Å apart."}], "run_times": ["r²SCAN+rVV10 single point in our DFT code (48 atoms): 17 s on 4 vCPUs (AMD EPYC).", "r²SCAN+rVV10 rough relaxations of the search, up to eight in turn, in our DFT code, 18 runs (47 atoms): 46 to 1,058 s each on 4 vCPUs (AMD EPYC, Intel Xeon).", "relaxations with a learned potential, and not DFT (47 atoms): 2 s on one shared H100.", "relaxations with the learned potential PET-MAD, and not DFT (47 atoms): 126 s on 16 vCPUs (AMD EPYC).", "r²SCAN+rVV10 single point in our DFT code, 7 runs (99 to 100 atoms): 26 to 128 s each on 16 vCPUs (AMD EPYC, Intel Xeon).", "r²SCAN+rVV10 relaxation in our DFT code, 14 runs (99 atoms): 56 to 368 s each on 16 vCPUs (AMD EPYC, Intel Xeon).", "HSE06 single point in our DFT code (100 atoms): 12 s on one H200.", "HSE06 relaxation in our DFT code, 19 runs (99 atoms): 11 to 26 s each on one H200.", "HSE06 search for a lower electronic state in our DFT code, 5 runs (99 atoms): 22 to 26 s each on one H200.", "r²SCAN+rVV10 search for a lower electronic state in our DFT code, 5 runs (99 atoms): 83 to 330 s each on 16 vCPUs (AMD EPYC, Intel Xeon).", "screened hybrid single point in our DFT code (100 atoms): 23 s on one H200.", "screened hybrid single point with a search for a lower electronic state in our DFT code, 5 runs (99 atoms): 28 to 66 s each on one H200.", "rev-vdW-DF2 single point in our DFT code (100 atoms): 49 s on 16 vCPUs (Intel Xeon).", "rev-vdW-DF2 relaxation with a search for a lower electronic state in our DFT code, 5 runs (99 atoms): 64 to 309 s each on 16 vCPUs (AMD EPYC, Intel Xeon).", "r²SCAN+rVV10 spin–orbit single point in our DFT code (100 atoms): 9 s on one H200.", "r²SCAN+rVV10 spin–orbit single point with a search for a lower electronic state in our DFT code, 5 runs (99 atoms): 9 to 26 s each on one H200.", "r²SCAN+rVV10 single point in our DFT code (196 atoms): 10 s on one H200.", "r²SCAN+rVV10 relaxation in our DFT code, 5 runs (195 atoms): 12 to 27 s each on one H200.", "HSE06 search for a lower electronic state in our DFT code (99 atoms): 593 s on 16 vCPUs (AMD EPYC)."]}